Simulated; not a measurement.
{"formula": "YBO2Te", "space_group": "Cmc2_1", "property": "Pockels effect", "method": {"name": "r²SCAN perturbation theory for χ⁽²⁾, the Raman tensors, the Born charges and the vibrations at Γ, in a clamped cell at 0 K and at low optical frequency", "program": "The DFT code, with our own scripts for combining those by Veithen, Gonze and Ghosez's formula", "known_error": "In our tests on ten bulk crystals with gaps over 1.5 eV in r²SCAN, a main entry was typically 16% from the measured one and 0.6 to 1.3 times it, but three or four times off against films of AlN and GaN, and other entries were rougher."}, "notes": ["r is in Voigt's notation, with x, y and z along a, b and c. Symmetry gives the entries that aren't listed, and all change sign in the inverted crystal.", "Each largest value is over all polarisations of the light and directions of the field. The field's sense, which isn't given, is the one that makes r positive, and its parts' signs follow that.", "A field E changes the refractive index n by −n³rE/2.", "A direction in square brackets is a lattice vector's.", "The values leave out spin–orbit coupling.", "The remaining notes are on the crystal's structure and ground state.", "The gap in r²SCAN is typically 20 to 30% too narrow, by our tests."], "values": {"largest_r_pm_per_V": 0.75, "largest_n3r_pm_per_V": 8.93, "largest_n3r_over_the_permittivity_along_the_field_pm_per_V": 0.71, "of_the_largest_r": {"light_polarised": "at θ = 47° from z and φ = 0° from x", "field": "at θ = 82° from z and φ = 0° from x", "electrons_part_pm_per_V": 0.26, "ions_part_pm_per_V": 0.49, "clamped_permittivity_along_the_field": 13.9, "vibrations_that_give_most": [{"frequency_cm-1": 155, "part_pm_per_V": 0.4, "kinetic_energy": "53% on Y and 45% on Te"}, {"frequency_cm-1": 89, "part_pm_per_V": 0.13, "kinetic_energy": "65% on O and 23% on B"}]}, "of_the_largest_n3r": {"light_polarised": "along [101]", "field": "at θ = 73° from z and φ = 0° from x", "refractive_index": 2.304, "r_pm_per_V": 0.73, "electrons_part_pm_per_V": 0.26, "ions_part_pm_per_V": 0.47, "vibrations_that_give_most": [{"frequency_cm-1": 155, "part_pm_per_V": 0.36, "kinetic_energy": "53% on Y and 45% on Te"}, {"frequency_cm-1": 89, "part_pm_per_V": 0.11, "kinetic_energy": "65% on O and 23% on B"}]}, "of_the_largest_n3r_over_the_permittivity": {"light_polarised": "at θ = 71° from z and φ = 0° from x", "field": "at θ = 30° from z and φ = 0° from x", "refractive_index": 2.379, "r_pm_per_V": 0.57, "electrons_part_pm_per_V": 0.22, "ions_part_pm_per_V": 0.35, "clamped_permittivity_along_the_field": 10.9, "vibrations_that_give_most": [{"frequency_cm-1": 184, "part_pm_per_V": 0.19, "kinetic_energy": "94% on Y"}, {"frequency_cm-1": 155, "part_pm_per_V": 0.12, "kinetic_energy": "53% on Y and 45% on Te"}]}, "r_pm_per_V": {"r51": -0.74, "r13": -0.49, "r33": 0.34, "r42": -0.29, "r23": -0.08}, "electrons_parts_pm_per_V": {"r51": -0.26, "r13": -0.2, "r33": 0.17, "r42": -0.24, "r23": -0.3}, "ions_parts_pm_per_V": {"r51": -0.48, "r13": -0.29, "r33": 0.16, "r42": -0.05, "r23": 0.21}, "refractive_indices_for_light_polarised": {"along a": 2.417, "along b": 1.884, "along c": 2.112}}, "structure": {"cell": {"a": 6.101, "b": 16.483, "c": 4.229}, "sites": [["Y", "4a", 0, 0.1783, 0], ["B", "4a", 0, 0.0403, 0.4151], ["O", "4a", 0, 0.0308, 0.0871], ["O", "4a", 0, 0.1164, 0.5153], ["Te", "4a", 0, 0.3227, 0.5057]], "relaxed_in": "r²SCAN", "starting_structure": "a guess, made by putting other elements into another crystal's structure, and relaxing or resizing it with learned potentials"}, "ground_state": {"method": "r²SCAN", "program": "dft", "energy_above_hull_meV_per_atom": 0, "magnetic_order": "none"}, "notes_on_the_results": {"notes": ["The electrons' response keeps r²SCAN's own gap, which is about 1.7 eV on its k-mesh, though a mesh can miss the band edges. The cell is clamped, as above its acoustic resonances, so the part that a piezoelectric strain adds is left out."]}, "run_times": {"this_property": ["r²SCAN DFPT Raman tensors and χ⁽²⁾ with their ground state (10 atoms, 96 k-points, 704-point k-mesh for the density and further k-points of its own for the field's response): 3.8 min on 16 vCPUs (Intel Xeon).", "r²SCAN DFPT Γ-point phonons, permittivity and Born charges with their ground state (10 atoms, 80 k-points, further k-points of its own for the field's response): 40 s on 16 vCPUs (AMD EPYC).", "Together these used 71 vCPU-minutes."]}}